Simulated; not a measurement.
{"formula": "Sr5N2S2", "space_group": "C2/m", "property": "spin–orbit splittings at the band edges", "method": {"name": "r²SCAN with spin–orbit coupling", "program": "dft", "known_error": "In our tests on 11 semiconductors with no atom heavier than tellurium, r²SCAN's split-off energies were typically 5% under the measured ones (in Carrier and Wei, arXiv:cond-mat/0403409), while its gaps are usually too narrow, and its spin splittings have had only one test against measurement (Sakano et al., arXiv:1205.3005)."}, "notes": ["The bands, and so the gap, were made self-consistent with spin–orbit coupling, with no atom moved.", "The crystal has an inversion, which with time reversal keeps every level twofold, so no band's spins are split.", "Coordinates of k are in the reciprocal axes of the conventional cell."], "caution": "The crystal's structure or ground state is in some doubt; see the notes after the results.", "structure": {"cell": {"a": 13.908, "b": 4.908, "c": 8.007, "beta": 125.07}, "sites": [["Sr", "2a", 0, 0, 0], ["Sr", "4i", 0.1209, 0, 0.7383], ["Sr", "4i", 0.3529, 0, 0.6222], ["N", "4i", 0.1115, 0, 0.4177], ["S", "4i", 0.3787, 0, 0.0332]], "relaxed_in": "r²SCAN+rVV10", "starting_structure": "a calculated one from the Alexandria database"}, "values": {"r²SCAN_gap_without_the_coupling_eV": 1.14, "r²SCAN_gap_with_the_coupling_eV": 1.14, "valence_top_at": "zone-boundary point k = (0, 0, 0.5)", "conduction_bottom_at": "Γ", "valence_spin_splitting_meV": 0, "valence_spin_splitting_coefficient_α_eV_Å": 0, "conduction_spin_splitting_meV": 0, "conduction_spin_splitting_coefficient_α_eV_Å": 0}, "ground_state": {"method": "r²SCAN+rVV10", "program": "dft", "energy_above_hull_meV_per_atom": 65, "magnetic_order": "none"}, "notes_on_the_results": {"notes": ["Without the coupling, neither edge is a threefold level that lies clear of the other bands, so no split-off energy is given.", "The remaining notes are on the crystal's structure and ground state.", "At its size, the gap in r²SCAN+rVV10 is typically 20 to 40% too narrow, by our tests, and can be under half the real one."]}, "run_times": {"this_property": ["r²SCAN single point, 2 runs (9 atoms): 15 s (45 k-points) and 25 s (192 k-points) on 4 vCPUs (Intel Xeon).", "r²SCAN single point with band energies, 2 runs (9 atoms, 45 k-points): 14 s (bands at 20 k-points) and 27 s (bands at 90 k-points) on 4 vCPUs (Intel Xeon).", "r²SCAN+SOC single point with band energies (9 atoms, 45 k-points, with a search for the band edges over many further k-points): 17 s on 16 vCPUs (Intel Xeon).", "Together these used 9.9 vCPU-minutes."]}}